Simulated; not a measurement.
{"series": "Guests making the same hops into vacancies of amorphous MoN: hop 2, between sites of Mo", "what_changes": "the guest", "about": "These values are gathered from the members' own records, and the series may have further members that aren't given here. A pair of members is compared in the methods that have both. The methods disagree on it if two put it in opposite orders, each by more than any stated margin, and it's otherwise too close to tell if one is within that margin. Signs are counted likewise. A percentage is null where the mean size is within the margin. Agreement between methods doesn't show that they're right.", "quantities": [{"quantity": "the energy of putting the guest on that site, against both elements, in eV", "methods_and_checks": ["Plane-wave PAW DFT, on paths that a learned potential proposed, in cells of 100 to 120 atoms that learned potentials quenched. The other methods are single points on them, and PBEsol's and RPBE's are scaled to their own volumes. This sort of host hasn't been checked. In metallic glasses, changes between guests in the main method's mean activation over the host's own atom missed those in measured activation energies of diffusion by 105% of their size. Sites differ, and one guest's barriers in one host scatter by a median 60% of their mean."], "members": [{"member": "Li", "r²SCAN": -0.46, "PBEsol": -0.16, "RPBE": -0.49}, {"member": "Be", "note": "With no vacancy beside it, the guest slid 1.0 Å off the site.", "PBEsol": 0.26, "RPBE": -0.14}, {"member": "B", "note": "With no vacancy beside it, the guest slid 1.2 Å off the site.", "r²SCAN": 0.18, "PBEsol": 0.47, "RPBE": 0.08}, {"member": "Na", "r²SCAN": 1.05, "PBEsol": 1.51, "RPBE": 1.24}, {"member": "Mg", "r²SCAN": -0.53, "RPBE": -0.31}, {"member": "Al", "r²SCAN": -0.79, "PBEsol": -0.46, "RPBE": -0.57}, {"member": "Si", "r²SCAN": 0.36, "PBEsol": 0.52, "RPBE": 0.52}, {"member": "P", "r²SCAN": 1.58, "PBEsol": 1.62, "RPBE": 1.64}, {"member": "K", "r²SCAN": 3.33, "PBEsol": 3.6, "RPBE": 3.62}, {"member": "Ti", "r²SCAN": -2.43, "PBEsol": -2.2, "RPBE": -2.15}, {"member": "V", "r²SCAN": -1.27, "PBEsol": -1.12, "RPBE": -1.1}, {"member": "Cr"}, {"member": "Mn"}, {"member": "Fe"}, {"member": "Co"}, {"member": "Ni"}, {"member": "Cu", "r²SCAN": 2.09, "PBEsol": 2.26, "RPBE": 2.07}, {"member": "Zn", "r²SCAN": 1.66, "PBEsol": 1.9, "RPBE": 1.77}, {"member": "Ga", "r²SCAN": 1.66, "PBEsol": 1.85, "RPBE": 1.79}, {"member": "Ge", "r²SCAN": 2.86, "PBEsol": 2.84, "RPBE": 2.83}, {"member": "Y", "r²SCAN": -1.54, "PBEsol": -1.2, "RPBE": -1.27}, {"member": "Zr", "r²SCAN": -2.3, "PBEsol": -2.02, "RPBE": -2.04}, {"member": "Nb", "r²SCAN": -1.29, "PBEsol": -1.13, "RPBE": -1.14}, {"member": "Ru", "r²SCAN": 1.55, "PBEsol": 1.69, "RPBE": 1.6}, {"member": "Rh", "r²SCAN": 2.23, "PBEsol": 2.34, "RPBE": 2.23}, {"member": "Pd", "r²SCAN": 2.93, "PBEsol": 2.86, "RPBE": 2.75}, {"member": "Ag", "r²SCAN": 3.86, "PBEsol": 3.92, "RPBE": 3.78}, {"member": "In", "r²SCAN": 2.84, "PBEsol": 3.23, "RPBE": 3.02}, {"member": "Sn", "r²SCAN": 3.19, "PBEsol": 3.48, "RPBE": 3.21}, {"member": "Sb", "r²SCAN": 4.21, "PBEsol": 4.27, "RPBE": 4.05}, {"member": "La", "r²SCAN": -0.3, "PBEsol": -0.05, "RPBE": -0.29}, {"member": "Hf", "r²SCAN": -2.43, "PBEsol": -2.07, "RPBE": -2.09}, {"member": "Ta", "r²SCAN": -1.32, "PBEsol": -1.15, "RPBE": -1.15}, {"member": "W", "r²SCAN": 0.29, "PBEsol": 0.24, "RPBE": 0.26}, {"member": "Re", "r²SCAN": 1.08, "PBEsol": 1.11, "RPBE": 1.09}, {"member": "Ir", "r²SCAN": 2.82, "PBEsol": 2.89, "RPBE": 2.79}, {"member": "Pt", "r²SCAN": 3.59, "PBEsol": 3.53, "RPBE": 3.35}, {"member": "Au", "note": "With no vacancy beside it, the guest slid 1.4 Å off the site.", "r²SCAN": 3.84, "PBEsol": 3.92, "RPBE": 3.69}, {"member": "Bi", "r²SCAN": 5.4, "PBEsol": 5.27, "RPBE": 4.98}]}, {"quantity": "the guest's binding to the vacancy, positive where they attract, in eV", "methods_and_checks": ["Plane-wave PAW DFT, on paths that a learned potential proposed, in cells of 100 to 120 atoms that learned potentials quenched. The other methods are single points on them, and PBEsol's and RPBE's are scaled to their own volumes. This sort of host hasn't been checked. In metallic glasses, changes between guests in the main method's mean activation over the host's own atom missed those in measured activation energies of diffusion by 105% of their size. Sites differ, and one guest's barriers in one host scatter by a median 60% of their mean."], "members": [{"member": "Li", "r²SCAN": 0.04, "RPBE": 0.09}, {"member": "Be", "note": "The guest's places with and without the vacancy are 1.9 Å apart, so the difference between two sites would count as binding."}, {"member": "B", "note": "The guest's places with and without the vacancy are 1.7 Å apart, so the difference between two sites might count as binding."}, {"member": "Na", "note": "Its record lists a doubt.", "r²SCAN": 0.85, "PBEsol": 0.9, "RPBE": 0.94}, {"member": "Mg", "r²SCAN": 0.59, "PBEsol": 0.61, "RPBE": 0.61}, {"member": "Al", "r²SCAN": 0.09, "RPBE": 0.09}, {"member": "Si", "note": "The pair falls from its start with hardly any barrier, so that is no resting place."}, {"member": "P", "note": "The guest's places with and without the vacancy are 1.0 Å apart, so the difference between two sites might count as binding."}, {"member": "K", "note": "The pair falls from its start with hardly any barrier, so that is no resting place."}, {"member": "Ti", "r²SCAN": 0.3, "PBEsol": 0.17, "RPBE": 0.23}, {"member": "V", "r²SCAN": -0.04, "PBEsol": -0.22}, {"member": "Cr"}, {"member": "Mn"}, {"member": "Fe"}, {"member": "Co"}, {"member": "Ni"}, {"member": "Cu", "note": "The guest's places with and without the vacancy are 1.9 Å apart, so the difference between two sites would count as binding."}, {"member": "Zn", "note": "The guest's places with and without the vacancy are 1.9 Å apart, so the difference between two sites would count as binding."}, {"member": "Ga", "note": "The pair falls from its start with hardly any barrier, so that is no resting place."}, {"member": "Ge", "r²SCAN": 0.33, "PBEsol": 0.47, "RPBE": 0.4}, {"member": "Y", "r²SCAN": 1.68, "PBEsol": 1.7, "RPBE": 1.55}, {"member": "Zr", "r²SCAN": 1.05, "PBEsol": 1.02, "RPBE": 0.88}, {"member": "Nb", "r²SCAN": 0.42, "PBEsol": 0.28, "RPBE": 0.3}, {"member": "Ru", "r²SCAN": -0.01, "PBEsol": 0.05, "RPBE": 0.04}, {"member": "Rh", "r²SCAN": 0.05, "PBEsol": 0.07}, {"member": "Pd", "note": "The guest's places with and without the vacancy are 1.6 Å apart, so the difference between two sites might count as binding."}, {"member": "Ag", "note": "The guest's places with and without the vacancy are 1.5 Å apart, so the difference between two sites might count as binding."}, {"member": "In", "note": "Its record lists a doubt.", "r²SCAN": 1.64, "PBEsol": 1.68, "RPBE": 1.54}, {"member": "Sn", "r²SCAN": 1.45, "PBEsol": 1.57, "RPBE": 1.36}, {"member": "Sb", "note": "Its record lists a doubt.", "r²SCAN": 1.28, "PBEsol": 1.41, "RPBE": 1.36}, {"member": "La", "note": "Its record lists a doubt.", "r²SCAN": 2.42, "PBEsol": 2.18, "RPBE": 2.21}, {"member": "Hf", "r²SCAN": 0.91, "PBEsol": 0.94, "RPBE": 0.78}, {"member": "Ta", "r²SCAN": 0.54, "PBEsol": 0.37, "RPBE": 0.39}, {"member": "W", "RPBE": 0.13}, {"member": "Re", "note": "Beside the vacancy the guest led to an arrangement that is lower for the host's own atom too, and that gain would count as binding."}, {"member": "Ir", "r²SCAN": 0.18, "PBEsol": 0.22, "RPBE": 0.21}, {"member": "Pt", "r²SCAN": 0.95, "PBEsol": 1.02, "RPBE": 0.93}, {"member": "Au", "note": "The guest's places with and without the vacancy are 1.7 Å apart, so the difference between two sites might count as binding."}, {"member": "Bi", "r²SCAN": 2.34, "PBEsol": 2.21, "RPBE": 2.18}]}, {"quantity": "the hop's barrier, in eV", "methods_and_checks": ["Plane-wave PAW DFT, on paths that a learned potential proposed, in cells of 100 to 120 atoms that learned potentials quenched. The other methods are single points on them, and PBEsol's and RPBE's are scaled to their own volumes. This sort of host hasn't been checked. In metallic glasses, changes between guests in the main method's mean activation over the host's own atom missed those in measured activation energies of diffusion by 105% of their size. Sites differ, and one guest's barriers in one host scatter by a median 60% of their mean."], "members": [{"member": "Li", "note": "The guest hardly rests at its start, as its path rises by under 0.05 eV, on the band or in the single points."}, {"member": "Be", "note": "Its record lists a doubt.", "r²SCAN": 0.49, "PBEsol": 0.47, "RPBE": 0.44}, {"member": "B", "note": "Its record lists a doubt.", "r²SCAN": 0.31, "PBEsol": 0.23, "RPBE": 0.22}, {"member": "Na", "note": "Its record lists a doubt.", "r²SCAN": 0.09, "PBEsol": 0.05, "RPBE": 0.04}, {"member": "Mg", "r²SCAN": 0.23, "PBEsol": 0.19, "RPBE": 0.18}, {"member": "Al", "PBEsol": 0.44, "RPBE": 0.34}, {"member": "Si", "note": "The guest hardly rests at its start, as its path rises by under 0.05 eV, on the band or in the single points."}, {"member": "P", "note": "Its record lists a doubt."}, {"member": "K", "note": "The guest hardly rests at its start, as its path rises by under 0.05 eV, on the band or in the single points."}, {"member": "Ti", "r²SCAN": 0.84, "PBEsol": 0.75, "RPBE": 0.78}, {"member": "V", "r²SCAN": 0.85, "PBEsol": 0.94, "RPBE": 0.83}, {"member": "Cr"}, {"member": "Mn"}, {"member": "Fe"}, {"member": "Co"}, {"member": "Ni"}, {"member": "Cu", "note": "Its record lists a doubt.", "r²SCAN": 0.21, "RPBE": 0.19}, {"member": "Zn", "note": "From both sites the guest relaxed to within 1 Å of one place, so it makes no hop between them."}, {"member": "Ga", "note": "The guest hardly rests at its start, as its path rises by under 0.05 eV, on the band or in the single points."}, {"member": "Ge", "r²SCAN": 0.14, "PBEsol": 0.24, "RPBE": 0.16}, {"member": "Y", "r²SCAN": 0.52, "PBEsol": 0.51, "RPBE": 0.51}, {"member": "Zr", "r²SCAN": 0.92, "PBEsol": 0.88, "RPBE": 0.86}, {"member": "Nb", "r²SCAN": 0.85, "PBEsol": 0.73, "RPBE": 0.85}, {"member": "Mo", "r²SCAN": 1.17, "PBEsol": 1.1, "RPBE": 1.17}, {"member": "Ru", "r²SCAN": 0.94, "PBEsol": 0.86, "RPBE": 0.73}, {"member": "Rh", "r²SCAN": 0.32, "PBEsol": 0.24, "RPBE": 0.18}, {"member": "Pd", "note": "Its record lists a doubt.", "PBEsol": 0.11, "RPBE": 0.14}, {"member": "Ag", "note": "Its record lists a doubt.", "r²SCAN": 0.09}, {"member": "In", "note": "Its record lists a doubt.", "r²SCAN": 0.46, "PBEsol": 0.65}, {"member": "Sn", "r²SCAN": 0.65, "PBEsol": 0.81, "RPBE": 0.57}, {"member": "Sb", "note": "Its record lists a doubt.", "PBEsol": 0.46, "RPBE": 0.34}, {"member": "La", "note": "From both sites the guest relaxed to within 1 Å of one place, so it makes no hop between them."}, {"member": "Hf", "r²SCAN": 0.99, "PBEsol": 0.92, "RPBE": 0.91}, {"member": "Ta", "r²SCAN": 0.93, "PBEsol": 0.77, "RPBE": 0.91}, {"member": "W", "r²SCAN": 1.21, "PBEsol": 1.11, "RPBE": 1.23}, {"member": "Re", "r²SCAN": 1.01, "PBEsol": 1.03, "RPBE": 1.0}, {"member": "Ir", "r²SCAN": 0.75, "PBEsol": 0.77, "RPBE": 0.55}, {"member": "Pt", "r²SCAN": 0.37, "PBEsol": 0.56, "RPBE": 0.28}, {"member": "Au", "note": "Its record lists a doubt.", "r²SCAN": 0.08, "PBEsol": 0.04, "RPBE": 0.02}, {"member": "Bi", "r²SCAN": 0.35, "RPBE": 0.37}]}, {"quantity": "the energy of forming the vacancy beside the guest and making the hop, over that for the host's own atom, in eV", "methods_and_checks": ["Plane-wave PAW DFT, on paths that a learned potential proposed, in cells of 100 to 120 atoms that learned potentials quenched. The other methods are single points on them, and PBEsol's and RPBE's are scaled to their own volumes. This sort of host hasn't been checked. In metallic glasses, changes between guests in the main method's mean activation over the host's own atom missed those in measured activation energies of diffusion by 105% of their size. Sites differ, and one guest's barriers in one host scatter by a median 60% of their mean."], "members": [{"member": "Li", "note": "The guest hardly rests at its start, as its path rises by under 0.05 eV, on the band or in the single points."}, {"member": "Be", "note": "The guest's places with and without the vacancy are 1.9 Å apart, so the difference between two sites would count as binding."}, {"member": "B", "note": "The guest's places with and without the vacancy are 1.7 Å apart, so the difference between two sites might count as binding."}, {"member": "Na", "note": "Its record lists a doubt.", "r²SCAN": -1.93, "PBEsol": -1.96, "RPBE": -2.07}, {"member": "Mg", "r²SCAN": -1.53, "PBEsol": -1.52, "RPBE": -1.6}, {"member": "Al", "r²SCAN": -0.88, "PBEsol": -0.77, "RPBE": -0.91}, {"member": "Si", "note": "The guest hardly rests at its start, as its path rises by under 0.05 eV, on the band or in the single points."}, {"member": "P", "note": "The guest's places with and without the vacancy are 1.0 Å apart, so the difference between two sites might count as binding."}, {"member": "K", "note": "The guest hardly rests at its start, as its path rises by under 0.05 eV, on the band or in the single points."}, {"member": "Ti", "r²SCAN": -0.64, "PBEsol": -0.53, "RPBE": -0.62}, {"member": "V", "r²SCAN": -0.28, "RPBE": -0.21}, {"member": "Cr"}, {"member": "Mn"}, {"member": "Fe"}, {"member": "Co"}, {"member": "Ni"}, {"member": "Cu", "note": "The guest's places with and without the vacancy are 1.9 Å apart, so the difference between two sites would count as binding."}, {"member": "Zn", "note": "From both sites the guest relaxed to within 1 Å of one place, so it makes no hop between them."}, {"member": "Ga", "note": "The guest hardly rests at its start, as its path rises by under 0.05 eV, on the band or in the single points."}, {"member": "Ge", "r²SCAN": -1.36, "PBEsol": -1.33, "RPBE": -1.41}, {"member": "Y", "r²SCAN": -2.34, "PBEsol": -2.29, "RPBE": -2.21}, {"member": "Zr", "r²SCAN": -1.3, "PBEsol": -1.24, "RPBE": -1.19}, {"member": "Nb", "r²SCAN": -0.74, "PBEsol": -0.64, "RPBE": -0.62}, {"member": "Ru", "r²SCAN": -0.22, "PBEsol": -0.29, "RPBE": -0.47}, {"member": "Rh", "r²SCAN": -0.9, "PBEsol": -0.93, "RPBE": -1.08}, {"member": "Pd", "note": "The guest's places with and without the vacancy are 1.6 Å apart, so the difference between two sites might count as binding."}, {"member": "Ag", "note": "The guest's places with and without the vacancy are 1.5 Å apart, so the difference between two sites might count as binding."}, {"member": "In", "note": "Its record lists a doubt.", "r²SCAN": -2.36, "PBEsol": -2.13, "RPBE": -2.3}, {"member": "Sn", "r²SCAN": -1.97, "PBEsol": -1.87, "RPBE": -1.96}, {"member": "Sb", "note": "Its record lists a doubt.", "r²SCAN": -2.07, "PBEsol": -2.05, "RPBE": -2.19}, {"member": "La", "note": "From both sites the guest relaxed to within 1 Å of one place, so it makes no hop between them."}, {"member": "Hf", "r²SCAN": -1.09, "PBEsol": -1.11, "RPBE": -1.04}, {"member": "Ta", "r²SCAN": -0.79, "PBEsol": -0.7, "RPBE": -0.65}, {"member": "W"}, {"member": "Re", "note": "Beside the vacancy the guest led to an arrangement that is lower for the host's own atom too, and that gain would count as binding."}, {"member": "Ir", "r²SCAN": -0.61, "PBEsol": -0.54, "RPBE": -0.82}, {"member": "Pt", "r²SCAN": -1.75, "PBEsol": -1.56, "RPBE": -1.81}, {"member": "Au", "note": "The guest's places with and without the vacancy are 1.7 Å apart, so the difference between two sites might count as binding."}, {"member": "Bi", "r²SCAN": -3.16, "PBEsol": -2.9, "RPBE": -2.97}]}]}